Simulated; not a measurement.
{"formula": "Sc4SnBiN2", "space_group": "P-6m2", "property": "relaxed structure and formation energy", "method": {"name": "r²SCAN", "program": "dft", "known_error": "On compounds other than oxides and halides in our tests, it missed measured formation enthalpies by 0.06 eV per atom and volumes by 1.6% on average. Its competing phases and elements may have used any of our builds. Put on one zero, their energies agreed within 0.13 meV per atom in nine of ten, but about one magnetic run in fifty ended in another state."}, "notes": ["A learned potential took the relaxation's first steps, and DFT finished it. No distortion of lower symmetry was looked for, except any that an order of spins or orbitals brings, so the crystal may be unstable against one.", "The values with spin–orbit coupling rest on a further run, with no atom moved. All the others leave it out.", "The hull is built from a list of measured and predicted phases of these elements, in the same method. Most of those were relaxed by a learned potential and then loosely by DFT, which in a few left the potential's cell as it was.", "In our tests the cohesive energies of 22 transition metals missed by 0.4 eV per atom on average, and a compound carries its elements' errors in proportion.", "Without spin–orbit coupling, which lowers free atoms of Tl, Pb, Bi and Po, the cohesive energy is too high.", "The states at the Fermi level are averaged over about 0.1 eV.", "A label such as Sc1 counts that element's sites, in the structure's order.", "Our list of phases has no other structure of this formula, so none was compared."], "values": {"formation_energy_eV_per_atom": -1.339, "energy_above_hull_meV_per_atom": 137, "cohesive_energy_eV_per_atom": 5.24, "band_gap_eV": 0.0, "states_at_fermi_level_per_eV_per_atom": 0.51, "unenhanced_sommerfeld_coefficient_mJ_per_K2_per_mol_of_atoms": 1.2, "density_g_per_cm3": 6.42, "volume_Å3_per_atom": 17.32, "magnetic_order": "none", "formation_energy_with_spin_orbit_eV_per_atom": -1.33, "band_gap_with_spin_orbit_eV": 0.0, "states_at_fermi_level_with_spin_orbit_per_eV_per_atom": 0.51, "dimensions_of_bonding": 3, "is_polar": false, "nearest_neighbours_Å": {"Sc–N": 2.24, "Sc–Sn": 3.08, "Sc–Bi": 3.11}, "neighbours": {"Sc1": "3 N at 2.24 Å, 9 Sc (3 at 3.02 and 6 at 3.34 Å) and 3 Bi at 3.11 Å", "Sc2": "3 N at 2.27 Å, 9 Sc (3 at 3.02 and 6 at 3.34 Å) and 3 Sn at 3.08 Å", "Sn": "6 Sc at 3.08 Å and 6 Sn at 3.34 Å [anticuboctahedron]", "Bi": "6 Sc at 3.11 Å and 6 Bi at 3.34 Å [anticuboctahedron]", "N": "6 Sc (3 at 2.24 and 3 at 2.27 Å) [NSc₆ octahedron, angles 84 to 97°]"}, "lowest_mixture_of_other_formulas": [{"formula": "ScN", "space_group": "Fm-3m", "share_of_atoms": 0.5, "formation_energy_eV_per_atom": -2.18, "structure_is_from": "the Materials Project"}, {"formula": "ScBi", "space_group": "P6_3/mmc", "share_of_atoms": 0.25, "formation_energy_eV_per_atom": -0.85, "structure_is_from": "our own calculations"}, {"formula": "ScSn", "space_group": "I4_1/amd", "share_of_atoms": 0.25, "formation_energy_eV_per_atom": -0.695, "structure_is_by_analogy": true}], "energy_above_that_mixture_meV_per_atom": 137}, "structure": {"cell": {"a": 3.342, "c": 14.329}, "sites": [["Sc", "2g", 0, 0, 0.3296], ["Sc", "2h", "1/3", "2/3", 0.1676], ["Sn", "1a", 0, 0, 0], ["Bi", "1d", "1/3", "2/3", 0.5], ["N", "2i", "2/3", "1/3", 0.2506]], "relaxed_in": "r²SCAN", "before_relaxation": {"source": "a calculated one from the Open Quantum Materials Database", "space_group": "P-6m2", "cell": {"a": 3.338, "c": 14.387}, "sites": [["Sc", "2g", 0, 0, 0.3297], ["Sc", "2h", "1/3", "2/3", 0.1679], ["Sn", "1a", 0, 0, 0], ["Bi", "1d", "1/3", "2/3", 0.5], ["N", "2i", "2/3", "1/3", 0.2503]]}}, "notes_on_the_results": {"notes": ["Through its 3 N, each Sc shares edges with 3 Sc, and corners with 9 Sc (Sc–N–Sc 95 to 179°). That count leaves out Sn and Bi.", "The formation energy is relative to hcp Sc (ferromagnetic in r²SCAN, unlike the real metal; the moments lower that metal by about 40 meV per Sc atom), grey Sn, rhombohedral Bi and N₂ molecules.", "No lower state came from starting with parallel spins."]}, "run_times": {"relaxation_and_ground_state": ["The learned potential PET-MAD, first guess at the structure, which DFT may not use (8 atoms): 12 s on 4 vCPUs (AMD EPYC).", "r²SCAN single point, 5 runs (8 atoms): from 10 s (363 k-points, light settings) to 29 s (900 k-points) on 4 vCPUs (Intel Xeon), summing to 1.7 min.", "r²SCAN relaxation (8 atoms, 363 k-points, 6 steps): 27 s on 4 vCPUs (Intel Xeon).", "r²SCAN relaxation (8 atoms, 900 k-points, 5 steps): 16 s on 16 vCPUs (Intel Xeon).", "r²SCAN single point with band energies (8 atoms, 432 k-points, bands at 150 k-points): 47 s on 4 vCPUs (Intel Xeon).", "r²SCAN single point with density of states (8 atoms, 162 k-points, 1,296-point k-mesh for the density of states): 22 s on 4 vCPUs (Intel Xeon).", "r²SCAN+SOC single point with density of states (8 atoms, 162 k-points, 1,296-point k-mesh for the density of states): 20 s on 16 vCPUs (Intel Xeon).", "Together these used 24 vCPU-minutes."]}}